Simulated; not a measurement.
{"formula": "K2AgIrCl6", "space_group": "R-3", "property": "Bader charges", "method": {"name": "r²SCAN+rVV10, with Bader's analysis of the density", "program": "our DFT code", "known_error": "In our tests on over 100 crystals, our DFT code's and VASP's mean charges of an element differed by 0.01 e in the median, and by about 0.3 e at most, in perchlorates, where our DFT code's match a calculation with all the electrons."}, "notes": ["A Bader charge is not an oxidation state: in a salt it's usually smaller, and in an alloy it also counts how the atoms share the space.", "Our own script averages the atoms' charges, and gives any maximum of the density on a bond between two like atoms of a non-metal or metalloid to those atoms.", "The values leave out spin–orbit coupling.", "The remaining notes are on the crystal's structure and ground state.", "r²SCAN+rVV10 puts Cu's and Ag's filled d levels too high, so such a compound's gap is typically 1 to 2 eV too narrow, and can close.", "With spin–orbit coupling a gap in r²SCAN+rVV10 is usually too narrow, so it needn't be nearer the real one than the gap without."], "values": {"mean_charges_e": {"K": 0.87, "Ag": 0.68, "Ir": 1.03, "Cl": -0.58}, "mean_basin_volumes_Å3": {"K": 21.1, "Ag": 18.2, "Ir": 15.0, "Cl": 27.5}}, "structure": {"cell": {"a": 7.136, "c": 16.347}, "sites": [["K", "6c", 0, 0, 0.2496], ["Ag", "3a", 0, 0, 0], ["Ir", "3b", 0, 0, 0.5], ["Cl", "18f", 0.0279, 0.4472, 0.2485]], "relaxed_in": "r²SCAN+rVV10", "starting_structure": "a calculated one from the Alexandria database"}, "ground_state": {"method": "r²SCAN+rVV10", "program": "our DFT code", "energy_above_hull_meV_per_atom": 13, "magnetic_order": "none"}, "run_times": {"this_property": ["Our DFT code, r²SCAN+rVV10 single point with Bader charges (10 atoms, 162 k-points): 34 s on 4 vCPUs (Intel Xeon)."]}}